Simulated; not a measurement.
{"material": "GaN with Zn on 8.33% of the cation sites and Sn on 8.33% of the cation sites, stress-free", "wanted": "its permittivity, stiffness and piezoelectric constants", "series": ["GaN with 4 Zn on cation sites and 4 X on cation sites, in a cell of 48 formula units, stress-free: the element X changes", "GaN with 4 X on cation sites and 4 Sn on cation sites, in a cell of 48 formula units, stress-free: the element X changes", "GaN with n Zn on cation sites and n Sn on cation sites, in a cell of 48 formula units, stress-free: the number n changes"], "method": "Plane-wave PAW DFT in our DFT code, at 0 K, in a neutral periodic cell of 48 formula units, Ga40Zn4Sn4N48, with a smooth cutoff centred at 570 eV (510 in HSE06). Structures were searched with the learned potential PET-MAD, and relaxed on the forces of r²SCAN+rVV10. The cations are in one fixed quasi-random arrangement. The cell's a and c are relaxed, and it keeps its hexagonal shape. Values in r²SCAN, PBEsol, LDA and HSE06 are each relaxed again in that functional, on its own lattice. Gaps are between the last filled and the first empty level on four k-points that include Γ, after a search for lower electronic states. Optical permittivities and Born charges are by perturbation theory, on k-points that our DFT code refines. The ions' harmonic response, the stiffness and the Berry phases are by finite differences on a shifted 2×2×2 k-mesh, and in HSE06 on those four points.", "definitions": "Permittivities are relative and at fixed strain, stiffnesses are at fixed field, and piezoelectric constants are the proper ones. All are those of one domain, with no part from moving walls, hopping defects or a change of phase. Axis 3 is c, from a cation to the anion that it bonds along c, and the tensors are averaged about it. d33f = e33/C33 and e31f = e31 − e33·C13/C33 are a clamped film's, kt² = e33²/(e33² + ε₀·ε33·C33), and the sound speed is the longitudinal one at open circuit. The effective polar frequency is that at which one vibration with all the Born charges' strength would give the ions' part of the permittivity. The shifts are means along axis 3, for a field or a strain along it, and linearity is tested only there. Coordinations are Hoppe's effective ones.", "known_errors": ["Mean errors of r²SCAN+rVV10 against measurements at room temperature, with marks that were set beforehand: undoped wurtzites' stiffness, 5% on 15 values (mark 10%); undoped wurtzites' piezoelectric constants, 17% on 6 values (mark 20%); undoped wurtzites' static permittivity, 8% on 5 values (mark 15%); d33 in wurtzite alloys other than AlScN, 57% on 4 values (mark 30%), which misses; their gain in d33, 37% on 6 changes with doping (mark 50%); wurtzites' optical permittivity, 12% on 11 values (mark 10%) and 37% on 5 changes with doping (mark 50%), which misses.", "For GaN alone, the sizes were off by these amounts: static permittivity +0 to +1% (2 values); stiffness −2 to +5% (5 values); optical permittivity +1% (1 value).", "Most alloys' measured values are films' or resonators', and laboratories differ by up to about half, so that error may not all be the method's. Strained films, GaN's piezoelectric constants and hosts other than AlN, GaN and ZnO weren't checked against measurements.", "Against denser k-meshes, in three alloys, the semilocal permittivities, stiffnesses and e33 moved by 0.2% at most, and the shears' e by under 2%.", "In 8 polar cells VASP, along our DFT code's patterns of shifts, differed on average by 12.6% in the ions' part of ε33, 1.2% in e33 and 0.3% in C33.", "In 12 nitride alloys, the standard deviation between two or three quasi-random arrangements was 0 to 8% in e33, 1 to 12% in d33f and 0 to 5% in ε33."], "phases": {"wurtzite": {"static_permittivity_33": {"r²SCAN+rVV10": 11.53, "r²SCAN": 11.62, "PBEsol": 12.4, "LDA": 11.82, "HSE06": 11.12}, "static_permittivity_11": {"r²SCAN+rVV10": 10.18, "r²SCAN": 10.25, "PBEsol": 10.92, "LDA": 10.45, "HSE06": 9.77}, "optical_permittivity_33": {"r²SCAN+rVV10": 5.97, "r²SCAN": 5.96, "PBEsol": 6.64, "LDA": 6.37, "HSE06": 5.48}, "optical_permittivity_11": {"r²SCAN+rVV10": 5.73, "r²SCAN": 5.72, "PBEsol": 6.35, "LDA": 6.1, "HSE06": 5.3}, "e33_C_per_m2": {"r²SCAN+rVV10": 0.92, "r²SCAN": 0.85, "PBEsol": 0.88, "LDA": 0.95, "HSE06": 0.88}, "e31_C_per_m2": {"r²SCAN+rVV10": -0.49, "r²SCAN": -0.45, "PBEsol": -0.47, "LDA": -0.51, "HSE06": -0.45}, "e15_C_per_m2": {"r²SCAN+rVV10": -0.33, "r²SCAN": -0.3, "PBEsol": -0.32, "LDA": -0.35, "HSE06": -0.31}, "d33_pm_per_V": {"r²SCAN+rVV10": 3.5, "r²SCAN": 3.2, "PBEsol": 3.5, "LDA": 3.5, "HSE06": 3.3}, "d31_pm_per_V": {"r²SCAN+rVV10": -1.7, "r²SCAN": -1.6, "PBEsol": -1.8, "LDA": -1.8, "HSE06": -1.6}, "d15_pm_per_V": {"r²SCAN+rVV10": -3.8, "r²SCAN": -3.4, "PBEsol": -3.8, "LDA": -4.0, "HSE06": -3.4}, "d33f_pm_per_V": {"r²SCAN+rVV10": 2.53, "r²SCAN": 2.35, "PBEsol": 2.53, "LDA": 2.55, "HSE06": 2.42}, "e31f_C_per_m2": {"r²SCAN+rVV10": -0.73, "r²SCAN": -0.67, "PBEsol": -0.71, "LDA": -0.77, "HSE06": -0.69}, "thickness_coupling_kt2_percent": {"r²SCAN+rVV10": 2.2, "r²SCAN": 1.9, "PBEsol": 2.0, "LDA": 2.3, "HSE06": 2.1}, "C33_GPa": {"r²SCAN+rVV10": 366, "r²SCAN": 361, "PBEsol": 347, "LDA": 372, "HSE06": 363}, "C11_GPa": {"r²SCAN+rVV10": 340, "r²SCAN": 337, "PBEsol": 321, "LDA": 342, "HSE06": 343}, "C12_GPa": {"r²SCAN+rVV10": 133, "r²SCAN": 128, "PBEsol": 124, "LDA": 135, "HSE06": 129}, "C13_GPa": {"r²SCAN+rVV10": 99, "r²SCAN": 95, "PBEsol": 93, "LDA": 101, "HSE06": 96}, "C44_GPa": {"r²SCAN+rVV10": 88, "r²SCAN": 89, "PBEsol": 83, "LDA": 87, "HSE06": 92}, "sound_speed_along_c_km_per_s": {"r²SCAN+rVV10": 7.75, "r²SCAN": 7.71, "PBEsol": 7.55, "LDA": 7.73, "HSE06": 7.74}, "gap_eV": {"r²SCAN+rVV10": 1.42, "r²SCAN": 1.43, "PBEsol": 1.0, "LDA": 1.16, "HSE06": 2.32}, "lattice_constants_A": {"r²SCAN+rVV10": [3.211, 5.219], "r²SCAN": [3.218, 5.231], "PBEsol": [3.216, 5.23], "LDA": [3.185, 5.184], "HSE06": [3.219, 5.222]}, "what_explains_them_in_r²SCAN+rVV10": {"c_over_a": 1.626, "mean_u": 0.3776, "least_and_most_buckling_of_a_column_A": [0.53, 0.68], "volume_per_cation_site_A3": 23.3, "density_g_per_cm3": 6.233, "by_element": {"Ga": {"coordination": 4.0, "bond_A": 1.947, "bader_charge_e": 1.66, "born_charge_11_33_e": [2.66, 2.79], "shift_against_N_pm_per_MV_per_cm": 0.24, "shift_against_N_pm_per_percent_of_strain": 0.83}, "Zn": {"coordination": 4.0, "bond_A": 2.027, "bader_charge_e": 1.12, "born_charge_11_33_e": [1.92, 2.07], "shift_against_N_pm_per_MV_per_cm": 0.27, "shift_against_N_pm_per_percent_of_strain": 0.91}, "Sn": {"coordination": 4.0, "bond_A": 2.049, "bader_charge_e": 2.04, "born_charge_11_33_e": [3.27, 3.48], "shift_against_N_pm_per_MV_per_cm": 0.33, "shift_against_N_pm_per_percent_of_strain": 1.53}, "N": {"coordination": 4.0, "bond_A": 1.961, "bader_charge_e": -1.65, "born_charge_11_33_e": [-2.65, -2.79]}}, "effective_polar_frequency_11_33_per_cm": [533, 502], "ions'_part_of_the_permittivity_33": {"linear": 5.56, "between fields of ±1 MV/cm": 5.56}, "with_the_ions_clamped": {"e33_C_per_m2": -0.83, "C33_GPa": 441}, "ions'_part_of_e33_C_per_m2": {"linear": 1.75, "between strains of ±0.5%": 1.75}}}}, "changes": {"from": "GaN, stress-free", "the wurtzite phase's static permittivity along c": {"r²SCAN+rVV10": 0.99, "r²SCAN": 0.99, "PBEsol": 1.21, "LDA": 1.12, "HSE06": 0.84, "methods_agree_on_the_sign": "yes"}, "the wurtzite phase's e33, in C/m²": {"r²SCAN+rVV10": 0.13, "r²SCAN": 0.12, "PBEsol": 0.13, "LDA": 0.14, "HSE06": 0.11, "methods_agree_on_the_sign": "yes"}, "the wurtzite phase's d33 with its plane clamped, in pm/V": {"r²SCAN+rVV10": 0.57, "r²SCAN": 0.53, "PBEsol": 0.57, "LDA": 0.57, "HSE06": 0.5, "methods_agree_on_the_sign": "yes"}, "the wurtzite phase's thickness coupling kt², in %": {"r²SCAN+rVV10": 0.6, "r²SCAN": 0.5, "PBEsol": 0.5, "LDA": 0.6, "HSE06": 0.5, "methods_agree_on_the_sign": "yes"}, "the wurtzite phase's C33, in GPa": {"r²SCAN+rVV10": -38, "r²SCAN": -38, "PBEsol": -35, "LDA": -37, "HSE06": -38, "methods_agree_on_the_sign": "yes"}}, "r²SCAN+rVV10_structure_of_the_wurtzite_phase": {"cell_A": [[9.632, 0.0, 0.0], [0.0, 11.123, 0.0], [0.0, 0.0, 10.438]], "fractional_positions": {"Ga": "0.9987 0.9993 0.9971; 0.1668 0.2473 0.9979; 0.0025 0.1624 0.2500; 0.1661 0.4102 0.2485; 0.0009 0.9990 0.5010; 0.1662 0.2441 0.5016; 0.0002 0.1656 0.7493; 0.1653 0.4133 0.7526; 0.0023 0.5013 0.9939; 0.1644 0.7532 0.9926; 0.0010 0.6709 0.2532; 0.1650 0.9233 0.2516; 0.9989 0.5015 0.5066; 0.1614 0.7579 0.5058; 0.0014 0.6681 0.7490; 0.1673 0.9188 0.7494; 0.3343 0.9998 0.9968; 0.5013 0.2481 0.9976; 0.3327 0.1660 0.2505; 0.4986 0.4071 0.2480; 0.5004 0.2426 0.5026; 0.3348 0.1645 0.7491; 0.3338 0.4973 0.9936; 0.4988 0.7540 0.9880; 0.5002 0.9272 0.2528; 0.5016 0.7593 0.5096; 0.4987 0.9194 0.7503; 0.8317 0.2461 0.9923; 0.6649 0.1606 0.2506; 0.6668 0.9988 0.5011; 0.8333 0.2445 0.5053; 0.6645 0.1656 0.7501; 0.8331 0.4163 0.7511; 0.6638 0.4991 0.9892; 0.8357 0.7531 0.9921; 0.8345 0.9229 0.2514; 0.6687 0.4986 0.5106; 0.8367 0.7533 0.5061; 0.6668 0.6680 0.7493; 0.8339 0.9183 0.7505", "Zn": "0.3326 0.0015 0.5022; 0.5020 0.4114 0.7544; 0.3322 0.6703 0.7557; 0.6669 0.9999 0.9982", "Sn": "0.3286 0.6689 0.2424; 0.3338 0.4968 0.5079; 0.8367 0.4120 0.2491; 0.6690 0.6724 0.2516", "N": "0.9996 0.0009 0.1860; 0.1646 0.2482 0.1866; 0.9987 0.1660 0.4373; 0.1574 0.4135 0.4356; 0.9994 0.0016 0.6872; 0.1657 0.2487 0.6883; 0.0003 0.1662 0.9371; 0.1656 0.4145 0.9402; 0.0077 0.5053 0.1855; 0.1564 0.7574 0.1841; 0.9991 0.6651 0.4391; 0.1604 0.9157 0.4346; 0.0003 0.4996 0.6914; 0.1603 0.7544 0.6883; 0.0005 0.6658 0.9370; 0.1657 0.9183 0.9385; 0.3320 0.0010 0.1870; 0.5014 0.2455 0.1878; 0.3325 0.1746 0.4341; 0.5097 0.4139 0.4356; 0.3320 0.9999 0.6940; 0.4999 0.2429 0.6853; 0.3331 0.1673 0.9389; 0.4990 0.4153 0.9477; 0.3329 0.4911 0.1898; 0.5003 0.7603 0.1817; 0.3334 0.6740 0.4416; 0.5057 0.9154 0.4362; 0.3277 0.4972 0.6989; 0.5053 0.7532 0.6908; 0.3312 0.6655 0.9541; 0.4949 0.9160 0.9357; 0.6682 0.9987 0.1931; 0.8338 0.2406 0.1838; 0.6689 0.1662 0.4379; 0.8340 0.4151 0.4461; 0.6685 0.9998 0.6877; 0.8338 0.2503 0.6901; 0.6661 0.1719 0.9348; 0.8349 0.4171 0.9415; 0.6606 0.4979 0.1838; 0.8419 0.7551 0.1842; 0.6674 0.6658 0.4476; 0.8344 0.9157 0.4388; 0.6725 0.5027 0.6918; 0.8345 0.7506 0.6903; 0.6676 0.6673 0.9402; 0.8394 0.9147 0.9350"}}, "run_times": ["one phase's search with PET-MAD, and its r²SCAN+rVV10 relaxations in our DFT code, 2 runs (96 atoms): 110 s each on 8 vCPUs (AMD EPYC, Intel Xeon).", "r²SCAN+rVV10 relaxations and responses to fields and strains, for 1 phase, in our DFT code (96 atoms): 4,339 s on 16 vCPUs (AMD EPYC).", "the phases relaxed again in r²SCAN, in our DFT code, with steps from PET-MAD (96 atoms): 61 s on 8 vCPUs (AMD EPYC).", "r²SCAN relaxations and responses to fields and strains, for 1 phase, in our DFT code (96 atoms): 3,090 s on 16 vCPUs (AMD EPYC).", "the phases relaxed again in PBEsol, in our DFT code, with steps from PET-MAD (96 atoms): 94 s on 8 vCPUs (Intel Xeon).", "PBEsol relaxations and responses to fields and strains, for 1 phase, in our DFT code (96 atoms): 12,671 s on 16 vCPUs (AMD EPYC).", "the phases relaxed again in LDA, in our DFT code, with steps from PET-MAD (96 atoms): 83 s on 8 vCPUs (Intel Xeon).", "LDA relaxations and responses to fields and strains, for 1 phase, in our DFT code (96 atoms): 6,067 s on 16 vCPUs (Intel Xeon).", "HSE06 relaxations and responses to fields and strains, for 1 phase, in our DFT code (96 atoms): 13,625 s on 16 vCPUs (Intel Xeon)."]}